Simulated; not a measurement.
{"formula": "Al8SbAs7", "space_group": "F-43m", "property": "point defect", "of": {"defect": "Sb vacancy"}, "method": {"name": "DD-RSH-CAM supercell at one k-point, with the atoms relaxed from where r²SCAN left them after a search in PBEsol, and corrected for its size, with r²SCAN's changes of energy in a larger supercell of 128 atoms", "program": "Our DFT code for the hybrid's energies, with VASP 6.6.1 for the search and the defect's orbitals, our DFT code for the band gap and the permittivities, and pydefect 0.10.1 for the correction", "known_error": "Seven anion vacancies' levels were 0.2 eV from measured ones on average; those tests had no larger supercell and no relaxation in the hybrid. Those checks against measurement, and any on this hybrid's levels in the notes, took its energies from VASP, and weren't repeated with our DFT code's, which are used here."}, "notes": ["Only the nearest neighbours are listed, so longer bonds may be left out.", "The remaining notes are on the crystal's structure and ground state.", "The gap in r²SCAN is typically 20 to 30% too narrow, by our tests.", "With spin–orbit coupling a gap in r²SCAN is usually too narrow, so it needn't be nearer the real one than the gap without."], "caution": "Some of these results are doubtful; see the notes after them.", "structure": {"cell": {"a": 11.485}, "sites": [["Al", "16e", 0.13, 0.13, 0.13], ["Al", "16e", 0.6246, 0.6246, 0.6246], ["Sb", "4a", 0, 0, 0], ["As", "4b", 0.5, 0.5, 0.5], ["As", "24g", 0.5004, 0.25, 0.25]], "relaxed_in": "r²SCAN", "starting_structure": "an ordered model of a disordered alloy, made by putting other elements into a structure from the Materials Project or the Crystallography Open Database and relaxing it with the learned potential PET-OMat"}, "values": {"host_band_gap_eV": 1.81, "stable_charges": [3, 1, -1], "further_charges_may_be_stable": true, "transition_levels": [{"charges": "+3/+1", "above_valence_band_eV": 0.09, "below_conduction_band_eV": 1.71}, {"charges": "+1/-1", "above_valence_band_eV": 1.2, "below_conduction_band_eV": 0.6}]}, "ground_state": {"method": "r²SCAN", "program": "our DFT code", "energy_above_hull_meV_per_atom": 20, "magnetic_order": "none"}, "notes_on_the_results": {"notes": ["Charges from +3 to −3 were calculated, in a supercell of 64 atoms whose images lie 11.5 Å apart. There, at one mean-value k-point, away from Γ, VASP relaxed 21 defect structures with PBEsol, and then, with r²SCAN, the best at each charge that the defect held. A relaxation stops, often at its first step in the second functional, once it is predicted to gain under 4 meV more in the first or 8 meV in the second, and that gain is counted. One that runs out of steps may have up to 50 meV left. The size correction (after Kumagai and Oba) uses a static permittivity of 10.5.", "VASP then relaxed the perfect cell and seven of the defect's structures in DD-RSH-CAM, on the same lattice. The perfect cell's atoms moved by up to 0.01 Å, which gained 0.00 eV, and the defect's structures were given the same moves beforehand. The valence-band top is the perfect cell's highest level, moved by r²SCAN's step from its k-point to the true top. The gap of 1.81 eV is DD-RSH-CAM's by our DFT code on r²SCAN's structure, plus the 0.03 eV by which relaxing widened it at the cell's k-point. These values leave out spin–orbit coupling, which narrows the ground state's gap by 0.12 eV. DD-RSH-CAM's share of exact exchange falls from 100% at short range to 12% at long range, which is the inverse of the crystal's electronic permittivity, and is half way between at 0.4 Å. Our DFT code then relaxed each of VASP's DD-RSH-CAM supercells further, with its own PAW files, starting from VASP's spins, and sought no other spin. The hybrid's structures, energies and forces, the potentials for its size corrections and the perfect cell's moves, gain and levels are all our DFT code's. VASP's runs give only the shapes and heights of the defect's orbitals, which decide whether a state counts, and the atoms' shares of the spin.", "With r²SCAN, VASP also relaxed the states that are stable or nearly so in a larger supercell, of 128 atoms whose images lie 16.2 Å apart, and corrected them likewise. That changed their energies by +0.13 eV at +3, +0.10 eV at +2, +0.04 eV at +1, +0.01 eV at 0, −0.10 eV at −1 and +0.15 eV at −2. DD-RSH-CAM wasn't run in that cell, and its energies at those charges are given the same changes. A still larger cell might move a level by up to as much again, either way.", "As the Fermi level rises through the gap, the defect's charge goes from +3 to +1, then −1. (+3/+1) lies 0.09 eV above the valence-band top and 1.71 eV below the conduction-band bottom. It takes more than one electron at once (negative U), and there the charge +2 lies 0.11 eV higher. (+1/−1) lies 1.20 eV above the valence-band top and 0.60 eV below the conduction-band bottom. It takes more than one electron at once, but there the charge 0 lies 0.05 eV higher, so near that a negative U isn't shown.", "Counting from the valence-band top, the study from r²SCAN's energies, in HSE06's gap of 1.7 eV, has (+3/+1) at 0.01 eV; (+1/0) at 1.13 eV; (0/−1) at 1.16 eV. That puts (+3/+1) 1.65 eV, (+1/0) 0.53 eV and (0/−1) 0.50 eV below HSE06's conduction-band bottom.", "At a charge of +3, its 4 nearest Al (at first 2.58 Å away) move about 0.4 Å outwards. At a charge of +1, its 4 nearest Al (at first 2.58 Å away) move by up to 0.2 Å outwards and 0.3 Å inwards. At a charge of −1, its 4 nearest Al (at first 2.58 Å away) move about 0.5 Å inwards.", "At a charge of −3 it can rearrange, but the best such structure that was found misses being stable by 0.62 eV where it comes nearest: one Al atom nearby moves 1.6 Å towards the site, and then has 3 Al at 2.57 to 2.64 Å and 3 As at 2.94 to 3.11 Å.", "The following capture's numbers are only for information, and aren't settled, since one of its two states isn't counted as stable. At a charge of −1 the defect can capture a hole from the valence-band top, which frees 1.15 eV. The atoms then move, and give 0.49 eV to phonons, so the emission peaks at 0.66 eV. Of that relaxation, 0.03 eV is the correction for the cell's size, mostly for the ions' polarisation beyond it. The motion and its forces are only those within the cell. By the forces that set off that motion, the phonons' mean energy is 26 meV, and so the Huang–Rhys factor is 19. That makes the band 0.27 eV wide at half its height in the cold, and 0.39 eV at 300 K. The two states' parabolas cross 0.23 eV up, which is the classical barrier to capture without light. Any error in DD-RSH-CAM's gap passes into these energies. This capture is at the level (0/−1), 1.15 eV above the valence-band top and 0.65 eV below the conduction-band bottom. That isn't among the levels above, since the state at a charge of 0 misses being stable by 0.05 eV where it comes nearest. In that state, with one unpaired electron and 42% of the atoms' spin on one Al, its 4 nearest Al (at first 2.58 Å away) move about 0.4 Å inwards.", "That near the valence-band top, and at so high a charge, (+3/+1) may not lie in the gap at all, given the error of the correction for the cell's size."]}, "run_times": {"this_property": ["Our DFT code, r²SCAN DFPT permittivity and Born charges with their ground state (16 atoms, 4×4×4 k-mesh, 4×4×4 k-mesh for the density and further k-points of its own for the field's response): 18 s on 16 vCPUs (AMD EPYC).", "Our DFT code, RPA@r²SCAN dielectric matrix at one q-point with its ground state (16 atoms, 1 k-point, 1,580 empty bands, 150 eV screening cutoff): 25 s on 16 vCPUs (AMD EPYC).", "Our DFT code, DD-RSH-CAM single point (16 atoms, 4×4×4 k-mesh): 67 s on 16 vCPUs (AMD EPYC).", "Our DFT code, r²SCAN single point (16 atoms, 3×3×3 k-mesh): 7 s on 4 vCPUs (AMD EPYC).", "Our DFT code, HSE06 single point (16 atoms, 4×4×4 k-mesh): 30 s on 16 vCPUs (AMD EPYC).", "Our DFT code, r²SCAN single point with band energies (16 atoms, 4×4×4 k-mesh, bands at 4 k-points): 11 s on 4 vCPUs (AMD EPYC).", "Our DFT code, r²SCAN DFPT Γ-point phonons, permittivity and Born charges with their ground state (16 atoms, 4×4×4 k-mesh, 4×4×4 k-mesh for the density and further k-points of its own for the field's response): 36 s on 16 vCPUs (AMD EPYC).", "pydefect, finite-size charge corrections, 42 runs: 2 to 4 s each on 4 vCPUs, summing to 97 s.", "Our DFT code, DD-RSH-CAM single point of a supercell, 2 runs (1 k-point): 2.7 min (64 atoms) and 4.0 min (63 atoms, spin-polarised) on 4 vCPUs (Intel Xeon).", "Our DFT code, DD-RSH-CAM further relaxation of a supercell's atoms, 8 runs (1 k-point, 3 steps): from 3.5 min (64 atoms) to 13 min (63 atoms, spin-polarised) on 4 vCPUs (Intel Xeon), summing to 55 min.", "Its runs, timed or not, include those on the perfect crystal, and the semilocal search for the defect's structures."]}}